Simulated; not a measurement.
{"formula": "NaFeN", "space_group": "P2_1/c", "property": "electric field gradients and quadrupole couplings", "method": {"name": "r²SCAN", "program": "dft", "known_error": "In our tests on 74 crystals, none a known magnet or with a U, 83 quadrupole couplings lay typically 10% from the measured ones, but small ones can be far off, and in four salts with nearly degenerate d orbitals Fe's Mössbauer splittings were mostly 1.6 to 3 times too large."}, "notes": ["The gradients are for atoms at rest. Vzz is the tensor's principal value of largest size. A coupling is the size of eQVzz/h, for the isotope's tabulated quadrupole moment Q (Stone, IAEA, INDC(NDS)-0833, 2021).", "The gradients are those of the magnetic state, whose order, uneven filling of the orbitals or slight distortion can give a site a gradient or an asymmetry that the structure's symmetry forbids. Where it makes a site's atoms differ, the largest is given. An NQR line leaves out the hyperfine field of that order, which would split it.", "The remaining notes are on the crystal's structure and ground state.", "r²SCAN can choose the wrong magnetic order, or give one to a crystal that really has none."], "caution": "Some of these results are doubtful; see the notes after them.", "structure": {"cell": {"a": 6.025, "b": 5.274, "c": 6.456, "beta": 124.51}, "sites": [["Na", "4e", 0.1451, 0.0801, 0.2724], ["Fe", "4e", 0.4232, 0.6108, 0.3063], ["N", "4e", 0.3387, 0.6779, 0.5388]], "relaxed_in": "r²SCAN", "starting_structure": "a calculated one from the Alexandria database"}, "values": {"sites": {"Na": {"Vzz_1e21_V_per_m2": -1.08, "asymmetry": 0.56, "Vzz_axis": "towards a neighbouring N", "isotope": "23Na", "quadrupole_coupling_size_MHz": 2.73, "highest_NQR_line_MHz": 1.43}, "Fe": {"Vzz_1e21_V_per_m2": 8.1, "asymmetry": 0.9}, "N": {"Vzz_1e21_V_per_m2": -1.47, "asymmetry": 0.55, "isotope": "14N", "quadrupole_coupling_size_MHz": 0.728, "highest_NQR_line_MHz": 0.646}}}, "ground_state": {"method": "r²SCAN", "program": "dft", "energy_above_hull_meV_per_atom": 0, "magnetic_order": "antiferromagnetic"}, "notes_on_the_results": {"notes": ["Where the asymmetry is near 1, Vzz's sign and axis say little.", "The remaining notes are on the crystal's structure and ground state.", "The crystal's relaxation moved far from the starting structure.", "Without a U, the gap in r²SCAN of a compound with moments on an open d shell can be several times too narrow."]}, "run_times": {"this_property": ["r²SCAN single point with electric field gradients (12 atoms, 252 k-points, spin-polarised): 22 s on 16 vCPUs (Intel Xeon)."]}}